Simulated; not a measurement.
{"formula": "YAg2Zn", "space_group": "Cmcm", "property": "electric field gradients and quadrupole couplings", "method": {"name": "r²SCAN", "program": "dft", "known_error": "In our tests on 74 crystals, 83 quadrupole couplings of various elements lay typically 10% from the measured ones, and within 25% four times in five, though small ones can be far off."}, "notes": ["The gradients are for atoms at rest. Vzz is the tensor's principal value of largest size. A coupling is the size of eQVzz/h, for the isotope's tabulated quadrupole moment Q (Stone, IAEA, INDC(NDS)-0833, 2021). A site's number counts its element's sites in the structure's order."], "caution": "Some of these results are doubtful; see the notes after them.", "structure": {"cell": {"a": 3.58, "b": 19.934, "c": 4.541}, "sites": [["Y", "4c", 0, 0.1007, 0.25], ["Ag", "4c", 0, 0.4632, 0.25], ["Ag", "4c", 0, 0.7353, 0.25], ["Zn", "4c", 0, 0.3343, 0.25]], "relaxed_in": "r²SCAN", "starting_structure": "a calculated one from the Alexandria database"}, "values": {"sites": {"Y": {"Vzz_1e21_V_per_m2": -3.82, "asymmetry": 0.1}, "Ag1": {"Vzz_1e21_V_per_m2": 12.1, "asymmetry": 0.15}, "Ag2": {"Vzz_1e21_V_per_m2": 4.87, "asymmetry": 0.16}, "Zn": {"Vzz_1e21_V_per_m2": 4.6, "asymmetry": 0.2, "Vzz_axis": "along a", "isotope": "67Zn", "quadrupole_coupling_size_MHz": 13.6, "highest_NQR_line_MHz": 4.04}}}, "ground_state": {"method": "r²SCAN", "program": "dft", "energy_above_hull_meV_per_atom": 86, "magnetic_order": "none"}, "notes_on_the_results": {"notes": ["At Y, Ag1 and Ag2, a coarser mesh of k-points may change the gradient by up to a quarter, or by 0.04 × 10²¹ V/m² where it is small."]}, "run_times": {"this_property": ["r²SCAN single point with electric field gradients, 2 runs (8 atoms): 12 s (1,120 k-points) and 47 s (2,520 k-points) on 16 vCPUs."]}}